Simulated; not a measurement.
{"formula": "NiGa2Cl8", "space_group": "C2/c", "property": "magnetic ordering temperature, exchange couplings and magnons", "method": {"name": "r²SCAN+U+rVV10 (U = 2.4 eV on Ni) fit to collinear orders' energies, with a classical Monte Carlo", "program": "The DFT code and UppASD 6.0.2", "known_error": "On oxides and fluorides with a U it was mostly too low, and came within a quarter of the measured ordering temperature for 7 of 9 in our first test but only 1 of 11 in a second, where it gave 0.1 to 2 times the measured one, and it was far too high for a ferromagnetic iodide."}, "notes": ["These values belong to the calculated collinear order, which may well not be the real one, and another order would have others.", "The couplings are from the energies of collinear orders, with the relaxed crystal held. 16 runs were made, in cells of up to 44 atoms. The k-meshes have 9 to 18 points.", "The magnons are from linear spin-wave theory without anisotropy.", "The Curie–Weiss temperature is much rougher than an ordering temperature, and can have the wrong sign where couplings compete.", "A coupling's neighbours are the number of such pairs that an atom of its first site has, on average.", "With the same couplings, quantum spins S would have mean-field and Curie–Weiss temperatures (S + 1)/S times as large as these classical ones.", "With a U the couplings and magnons may still be too strong. Classical spins order too low, which can hide that in the temperature.", "The remaining notes are on the crystal's structure and ground state.", "In our tests on five chlorides and bromides, the gap in r²SCAN with a U was up to 1.5 eV too narrow.", "r²SCAN+U+rVV10 can choose the wrong magnetic order, or give one to a crystal that really has none."], "caution": "The crystal's structure or ground state is in some doubt; see the notes after the results.", "values": {"neel_temperature_K": 0.63, "mean_field_temperature_K": 1.0, "curie_weiss_temperature_K": -1.4, "model_keeps_the_order": true, "magnon_bandwidth_meV": 0.34, "fastest_magnon_speed_km_per_s": 0.29, "slowest_magnon_speed_km_per_s": 0.06, "mean_spins_with_what_they_induce_μB": {"Ni": 2.0}, "chief_couplings": [{"pair": "Ni–Ni", "distance_Å": 5.78, "neighbours": 2, "spins": "opposed", "J_meV": -0.02}, {"pair": "Ni–Ni", "distance_Å": 7.24, "neighbours": 2, "spins": "opposed", "J_meV": -0.08}, {"pair": "Ni–Ni", "distance_Å": 7.36, "neighbours": 2, "spins": "opposed", "J_meV": -0.06}, {"pair": "Ni–Ni", "distance_Å": 7.42, "neighbours": 2, "spins": "parallel", "J_meV": -0.03}, {"pair": "Ni–Ni", "distance_Å": 9.21, "neighbours": 4, "spins": "parallel", "J_meV": 0.0}, {"pair": "Ni–Ni", "distance_Å": 9.32, "neighbours": 2, "spins": "opposed", "J_meV": 0.0}]}, "structure": {"cell": {"a": 16.853, "b": 7.423, "c": 11.56, "beta": 131.81}, "sites": [["Ni", "4e", 0, -0.0078, 0.25], ["Ga", "8f", 0.0881, 0.2533, 0.5358], ["Cl", "8f", 0.0735, 0.223, 0.1963], ["Cl", "8f", 0.0866, 0.248, 0.725], ["Cl", "8f", 0.1557, 0.0057, 0.5227], ["Cl", "8f", 0.1654, 0.4938, 0.5565]], "relaxed_in": "r²SCAN+U+rVV10 (U = 2.4 eV on Ni)", "starting_structure": "a calculated one from the Materials Project"}, "ground_state": {"method": "r²SCAN+U+rVV10", "program": "dft", "energy_above_hull_meV_per_atom": 0, "magnetic_order": "antiferromagnetic", "kind_of_order_is_decided_in_this_method": false}, "notes_on_the_results": {"notes": ["They are fitted to E = −Σ J e·e over pairs of unit vectors, so a positive J favours parallel spins. There are 7 couplings, out to 9.4 Å, which take in those of longer bonds. Of the couplings, 1 is too small to tell from none, and taken as none. The fit misses the energies by 0.00 meV per spin, where those energies span 0.32 meV per spin.", "All of one atom's couplings add up to: Ni +0.27 meV. In such a sum each counts as positive where it favours this order. In the model, parallel spins lie 0.32 meV per spin above this order, with the structure held.", "In the model this order is stable against every small turn, so no spiral, canting or other order lies lower.", "The remaining notes are on the crystal's structure and ground state.", "The magnetic order is undecided, since the lowest states are too close to rank with confidence."]}, "run_times": {"this_property": ["r²SCAN+U+rVV10 single point, 16 runs (spin-polarised): from 10 s (22 atoms, 18 k-points) to 36 s (44 atoms, 12 k-points) on 16 vCPUs (AMD EPYC), summing to 5.5 min.", "UppASD, classical Heisenberg Monte Carlo temperature scan with the model's ground state and spin waves (2 spins and 14 couplings per cell, supercells of some thousands of spins): 22 s on 16 vCPUs (AMD EPYC).", "Together these used 93 vCPU-minutes."]}}